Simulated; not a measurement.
{"formula": "Na2Sc2NpSe6", "space_group": "C2/m", "property": "effective masses", "method": {"name": "r²SCAN+rVV10 without spin–orbit coupling or phonons, as the bare bands' conductivity masses, averaged over each edge's carriers at 300 K", "program": "Our DFT code and BoltzTraP2 26.3.1"}, "notes": ["A carrier's mass is the harmonic mean over directions.", "The distance to the next band is the least at one k-point, among the states within 0.1 eV of the edge.", "The moments are held in their order, which a real crystal may have lost at 300 K. Another order, even of nearly the same energy, can halve or double a heavy mass.", "Values are capped at 50 mₑ. A heavier mass is only rough, and the interpolation's noise can make it far too light.", "In reality an actinide's 5f bands are much changed by spin–orbit coupling and by correlation, which are left out, so the figures for any edge that is made of them are only a rough guide.", "The remaining notes are on the crystal's structure and ground state.", "A partly filled 5f shell has several states in r²SCAN, and a calculation can end in one that is up to 0.1 eV per atom above the lowest, with another gap and another ranking of the magnetic orders.", "The ground state's moments on neptunium are the spins alone, without the orbital moments that spin–orbit coupling brings. The real moments on neptunium, and their order, may be quite different, or they may vanish.", "r²SCAN puts the filled 5f levels of neptunium too high and the empty ones too low, so the real gap may be much wider than r²SCAN's.", "r²SCAN+rVV10 can choose the wrong magnetic order, or give one to a crystal that really has none."], "caution": "Some of these results are doubtful; see the notes after them.", "values": {"electron_mass_mₑ": 3.7, "electron_masses_by_direction_mₑ": {"along b": 1.9, "along a": 4.1, "normal to the ab plane": "over 50"}, "electron_density_of_states_mass_mₑ": 5.2, "effective_density_of_conduction_states_at_300_K_per_cm3": 3e+20, "distance_to_the_next_conduction_band_of_its_spin_eV": 0.01, "hole_mass_mₑ": 5.8, "hole_masses_by_direction_mₑ": {"along a": 3.3, "along b": 5.1, "normal to the ab plane": "over 50"}, "hole_density_of_states_mass_mₑ": 6.5, "effective_density_of_valence_states_at_300_K_per_cm3": 4.2e+20, "distance_to_the_next_valence_band_of_its_spin_eV": 0.02}, "structure": {"cell": {"a": 6.839, "b": 11.917, "c": 7.24, "beta": 108.26}, "sites": [["Na", "4g", 0, 0.1646, 0], ["Sc", "4h", 0, 0.333, 0.5], ["Np", "2c", 0, 0, 0.5], ["Se", "4i", 0.2701, 0, 0.2765], ["Se", "8j", 0.2446, 0.1716, 0.7231]], "relaxed_in": "r²SCAN+rVV10", "starting_structure": "a calculated one from the Alexandria database"}, "ground_state": {"method": "r²SCAN+rVV10", "program": "our DFT code", "energy_above_hull_meV_per_atom": 31, "magnetic_order": "antiferromagnetic"}, "repeats": [{"of": "a calculation of effective masses", "report": ["Carrier masses, on the structure that our DFT code relaxed, by BoltzTraP2 on VASP's bands in r²SCAN+rVV10 without spin–orbit coupling, whose gap is 0.70 eV. They are averaged over the carriers in all of a band edge's valleys at 300 K, with one relaxation time.", "Electrons: 1.42 mₑ along b, 4.06 along a and 110 normal to the ab plane, with a harmonic mean of 3.12. Their density-of-states mass, with all bands and valleys, is 5.30 mₑ. At the edge's own wavevector, the next band of its spin lies 0.21 eV higher. Among the states within 0.1 eV of the edge, that vertical distance falls to about 0.04 eV.", "Holes: 1.20 mₑ at 2° from a, 4.29 along b and 15.3 at 2° from the normal to the ab plane, with a harmonic mean of 2.65. Their density-of-states mass, with all bands and valleys, is 2.79 mₑ. At the edge's own wavevector, the next band of its spin lies 0.45 eV lower. Among the states within 0.1 eV of the edge, that vertical distance falls to about 0.28 eV.", "A mass over 50 mₑ is only rough, and the interpolation's noise can make it far too light.", "The magnetic cell is twice as large as the crystal's primitive cell. That folds the bands, so the next band can be the same one, brought from another wavevector.", "Each run chooses its own uniform k-mesh, which here has 100 points, so part of any difference from another run may be the mesh's.", "In reality an actinide's 5f bands are much changed by spin–orbit coupling and by correlation, which are left out, so the figures for any edge that is made of them are only a rough guide."], "run_times": {"this_calculation": ["BoltzTraP2, band interpolation and Boltzmann transport (22 atoms, 12 bands, 482 irreducible k-points): 4 s on 4 vCPUs (AMD EPYC)."]}}], "notes_on_the_results": {"notes": ["Electrons: 1.85 mₑ along b, 4.10 along a and 56 normal to the ab plane, with a harmonic mean of 3.74. Their density-of-states mass, with all bands and valleys, is 5.20 mₑ. At the edge's own wavevector, the next band of its spin lies 0.09 eV higher. Among the states within 0.1 eV of the edge, that vertical distance falls to about 0.01 eV.", "Holes: 3.29 mₑ along a, 5.14 along b and 53 normal to the ab plane, with a harmonic mean of 5.80. Their density-of-states mass, with all bands and valleys, is 6.52 mₑ. At the edge's own wavevector, the next band of its spin lies 0.12 eV lower. Among the states within 0.1 eV of the edge, that vertical distance falls to about 0.02 eV.", "The magnetic cell is twice as large as the crystal's primitive cell. That folds the bands, so the next band can be the same one, brought from another wavevector."], "on_the_method": {"known_error": "We have no test on magnets or on bands as narrow as its electrons' and holes', whose masses depend strongly on the functional, and whose real carriers often hop as small polarons."}}, "run_times": {"this_property": ["Our DFT code, r²SCAN+rVV10 single point with band energies, 5 runs (22 atoms, 80 k-points, spin-polarised): from 4.3 min (bands at 39 k-points) to 21 min (bands at 234 k-points) on 16 vCPUs (Intel Xeon), summing to 50 min.", "BoltzTraP2, band interpolation and Boltzmann transport (22 atoms, 22 bands, 490 irreducible k-points): 10 s on 4 vCPUs (Intel Xeon).", "Together these used 13 vCPU-hours."]}}